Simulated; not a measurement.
{"material": "Pt₃In with Co on 2 of 15 Pt sites and Sb on 1 of 5 In sites", "family": "alloyed compounds of solder joints and wire bonds", "design": {"compound": "Pt3In", "pad_additive": "Co", "pad_percent": 10, "solder_additive": "Sb", "solder_percent": 20}, "formula": "Pt13Co2In4Sb", "started_from": "a measured structure of the plain compound (Acta Geologica Sinica 71, 332, 1997; Crystallography Open Database 9009698)", "space_group_of_that_start": "Pm-3m", "method": "r²SCAN, at 0 K, with the cell and atoms relaxed and without spin–orbit coupling", "check_against_measurements": {"summary": "For plain compounds the change of volume passed its check against diffraction, where differences between two missed by 1.6 percentage points (root mean square, 106 crystals), or 2.1 for those of Fe and Co (19). So did an additive's effect on it in alloys without Fe or Co, missing by 0.8 in 10 series. The heat was compared with calorimetry on 52 crystals, and on 11 additions, whose effects it missed by 3.7 kJ for each mole of atoms, against a bar of 2.5, and the energy above rivals is unchecked.", "properties": {"change of volume": {"bar": "missed, with an error in an additive's effect of 1.01 percentage points in alloys with Fe or Co, the only ones that missed, against a bar of 1 and 1.7 for predicting no change", "least_change_taken_as_resolved": "2.2 percentage points"}, "heat of reaction": {"bar": "missed, with an error in a change of 11 kJ for each mole of atoms, against a bar of 8 and 27 for predicting no change", "least_change_taken_as_resolved": "11.1 kJ/mol of atoms"}}}, "warnings": "The compound is in the lowest of the ordered structures that were tried, which isn't always the one that is known, and it may form only when hot or under pressure. Most measured compounds of Cu, Ni, Fe and Co give out more heat than is calculated, so a positive heat needn't mean that one doesn't form. The rivals are the elements and a list of binary compounds, calculated in the same way, with no solid solutions or ternary compounds. Phonons aren't tested.", "volume_change_on_forming_from_the_solid_elements_percent": -10.52, "heat_of_formation_kJ_per_mole_of_atoms": -34.73, "energy_above_its_rivals_kJ_per_mole_of_atoms": 4.15, "rivals_lowest_mixture_by_shares_of_the_atoms": {"CoPt": 0.2, "Pt3In": 0.6, "Pt3In2": 0.125, "PtSb2": 0.075}, "largest_move_of_an_atom_on_relaxing_angstrom": 0.13, "largest_strain_of_the_cells_shape_percent": 0.6, "passes_the_test_of_stability": true, "test_of_stability": "On relaxing, no atom moves by over 0.6 Å and the cell's shape strains by at most 12%. The crystal also lies at most 5 kJ for each mole of atoms above its rivals, or, if the compound without additives already lies above its own rivals, at most 5 kJ more than that.", "volume_cubic_angstrom_per_atom": 15.96, "density_g_per_cm3": 16.829, "structure_before_relaxing": {"cell_angstrom": [[8.4442, -2.8147, 0.0], [8.4442, 2.8147, 0.0], [-1.8765, 0.0, 6.6344]], "symbols": ["Pt", "Pt", "Co", "In", "Pt", "Pt", "Pt", "In", "Pt", "Pt", "Co", "Sb", "Pt", "Pt", "Pt", "In", "Pt", "Pt", "Pt", "In"], "fractional_positions": [[0.9, 0.4, 0.1], [0.8, 0.3, 0.7], [0.5, 0.5, -0.0], [0.0, 0.0, 0.0], [0.1, 0.6, 0.9], [-0.0, 0.5, 0.5], [0.7, 0.7, 0.8], [0.2, 0.2, 0.8], [0.3, 0.8, 0.7], [0.2, 0.7, 0.3], [0.9, 0.9, 0.6], [0.4, 0.4, 0.6], [0.5, 0.0, 0.5], [0.4, 0.9, 0.1], [0.1, 0.1, 0.4], [0.6, 0.6, 0.4], [0.7, 0.2, 0.3], [0.6, 0.1, 0.9], [0.3, 0.3, 0.2], [0.8, 0.8, 0.2]]}, "structure_after_relaxing": {"cell_angstrom": [[8.4325, -2.8332, 0.0212], [8.4325, 2.8332, 0.0212], [-1.8573, 0.0, 6.6755]], "symbols": ["Pt", "Pt", "Co", "In", "Pt", "Pt", "Pt", "In", "Pt", "Pt", "Co", "Sb", "Pt", "Pt", "Pt", "In", "Pt", "Pt", "Pt", "In"], "fractional_positions": [[0.89468, 0.40026, 0.09846], [0.79257, 0.29318, 0.70417], [0.50156, 0.50156, 0.00365], [0.00205, 0.00205, 0.00706], [0.10671, 0.60656, 0.89633], [0.00078, 0.50602, 0.49995], [0.69909, 0.69909, 0.79675], [0.19933, 0.19933, 0.79951], [0.29318, 0.79257, 0.70417], [0.19872, 0.70067, 0.30085], [0.89978, 0.89978, 0.60359], [0.3986, 0.3986, 0.59597], [0.50602, 0.00078, 0.49995], [0.40026, 0.89468, 0.09846], [0.0998, 0.0998, 0.40393], [0.60042, 0.60042, 0.40359], [0.70067, 0.19872, 0.30085], [0.60656, 0.10671, 0.89633], [0.30039, 0.30039, 0.19425], [0.79883, 0.79883, 0.19219]]}, "additives_sites": "One ordered arrangement, the lowest that the learned potential PET-MAD found on relaxing candidates. It also gave the starting volume.", "moments_from_a_parallel_start_bohr_magnetons": [0.09, 0.1, 2.12, -0.02, 0.1, 0.08, 0.04, -0.01, 0.1, 0.09, 2.07, -0.02, 0.08, 0.09, 0.03, -0.01, 0.09, 0.1, 0.01, -0.01], "run_times": ["search of arrangements with the learned potential PET-MAD (20 atoms): 61 s on 16 vCPUs (AMD EPYC).", "r²SCAN relaxation of the cell (20 atoms): 4,023 s on 16 vCPUs (Intel Xeon).", "r²SCAN relaxation of the cell (20 atoms): 1,545 s on 60 vCPUs (Intel Xeon)."]}